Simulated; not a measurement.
{"formula": "AgH3C5O3S", "space_group": "P-1", "property": "barrier to an ion's migration", "of": {"ion": "Ag", "charge": 1, "mechanism": "vacancy", "path": "the easiest"}, "method": {"name": "r²SCAN in a supercell, on paths from nudged elastic bands in the learned potential PET-MAD", "program": "The DFT code, with UPET 0.3.1 and ASE 3.30 for the paths", "known_error": "For vacancies of singly charged cations in eleven crystals in our tests, plain r²SCAN missed measured barriers by 0.1 eV on average, and at worst by 0.3 eV."}, "notes": ["The barrier is the least energy, above the lowest form of one isolated vacancy, at which the hops that were found join into an endless path. The energy to make the vacancy, its binding to other defects, and zero-point motion are left out.", "The supercell has 52 atoms and repeats every 7.9 Å, with the crystal's lattice held. The vacancy is made by removing Ag⁺, against a uniform background charge, so no polaron goes with it.", "The potential's own figures come from structures that the learned potential PET-MAD relaxed and DFT didn't. The potential was trained on r²SCAN, and has no notion of charge.", "The search follows a limited number of forms and hops, and can miss a lower path.", "Fixed settings of the search for hops, unless a run says otherwise: BFGS relaxes the defect's forms to 0.015 eV/Å or for 150 steps, whichever comes first. Each hop is first relaxed halfway along, in up to 5 of the roomiest ways past the atoms in between. Only hops that may bear on a barrier, and a few more, get a band, by one of those ways. Another way gets one only if its middle lies below that band's top, so a lower way can be missed. A band starts with 5 to 9 images between its ends, and has springs of 1 eV/Å² and the improved tangent. FIRE moves it to 0.3 eV/Å or for 25 steps, and then, with its top image climbing and looser limits for the others, to 0.04 eV/Å or for 80 steps. A band that passes a resting place is split there. A top image that hasn't settled is then moved on its own, by BFGS. A hop is given up if its ends relax to other places, if over 0.12 eV/Å is left on its top image, or if an atom jumps over 2.2 Å between images. In a larger cell BFGS relaxes each form and saddle to 0.01 eV/Å or for 110 steps, with a saddle kept from moving along its unstable mode, or along its band if none is found. It counts as lost there if its fastest atom's distance to one of its 4 nearest neighbours changes by over 0.3 Å. Any band still running 120 minutes into the search is stopped, and so is any relaxation at 180 minutes.", "Fixed settings of the denser bands in PET-MAD: up to 12 hops that still have no saddle, and may decide the easiest path or the barrier that was asked for, get such bands from two starts, and keep the lower. Those have 7 to 35 images between their ends, whatever number the run has set, and springs of 5 eV/Å². FIRE moves them whole for up to 250 steps, and only then do their top images climb, by BFGS. They are given up 220 minutes into the search, and in this potential the search's other two limits on time are 180 minutes longer than usual.", "Fixed settings of DFT's correction of a hop: it takes up to 10 quasi-Newton steps, which start from the potential's force constants and move no atom over 0.2 Å. They end once the next is predicted to change the energy by under 0.02 eV, or 0.06 after the last that is allowed, and that change is added. A saddle whose first forces reach 0.15 eV/Å (rms) is also tested by a step off it, if any step is left.", "The remaining notes are on the crystal's structure and ground state.", "r²SCAN puts Cu's and Ag's filled d levels too high, so such a compound's gap is typically 0.6 to 1.1 eV too narrow, and can close."], "caution": "Some of these results are doubtful; see the notes after them.", "values": {"barrier_eV": 0.59, "path_crosses_the_crystal": "along [110]", "hops_calculated_in_DFT": [{"between": "two Ag sites", "length_Å": 4.42, "saddle_above_the_lowest_form_eV": 0.27}, {"between": "two Ag sites", "length_Å": 4.94, "saddle_above_the_lowest_form_eV": 0.59}, {"between": "two Ag sites", "length_Å": 4.66, "saddle_above_the_lowest_form_eV": 1.02}], "neighbours_of_the_moving_ion": {"at_the_limiting_saddle": "3 O at 2.23 to 2.39 Å and 1 C at 2.47 Å", "nearest_other_atom_there": "H at 2.46 Å", "nearest_O_there_had_they_not_moved": "1.78 to 2.91 Å", "nearest_O_when_it_is_on_its_lattice_site": "3 at 2.32 to 2.42 Å"}, "by_the_learned_potential_alone": {"barrier_without_size_correction_eV": 0.27, "energies_along_the_limiting_hop_without_size_correction_eV": [0.0, 0.08, 0.24, 0.26, 0.26, 0.25, 0.26, 0.27, 0.25, 0.09, 0.01], "limiting_hop_bows_by_Å": 0.4}}, "structure": {"cell": {"a": 5.16, "b": 7.613, "c": 7.702, "alpha": 94.37, "beta": 106.73, "gamma": 94}, "sites": [["Ag", "2i", 0.205, 0.2636, 0.4026], ["H", "2i", 0.3083, 0.4316, 0.9767], ["H", "2i", 0.4026, 0.7066, 0.763], ["H", "2i", 0.4575, -0.0069, 0.2986], ["C", "2i", 0.0156, 0.2096, 0.8893], ["C", "2i", 0.0781, 0.9619, 0.0782], ["C", "2i", 0.2453, 0.3016, 1.0053], ["C", "2i", 0.3219, 0.0576, 0.1932], ["C", "2i", 0.4027, 0.2258, 0.1576], ["O", "2i", -0.0045, 0.5224, 0.3002], ["O", "2i", 0.1302, 0.8173, 0.4638], ["O", "2i", 0.432, 0.6797, 0.3145], ["S", "2i", 0.1493, 0.6937, 0.3122]], "relaxed_in": "r²SCAN", "starting_structure": "a measured one from the Crystallography Open Database"}, "ground_state": {"method": "r²SCAN", "program": "dft", "energy_above_hull_meV_per_atom": 251, "magnetic_order": "none"}, "notes_on_the_results": {"notes": ["The path passes a resting place that DFT didn't calculate, and that the potential, on a structure that it alone relaxed, puts within 0.12 eV of the lowest form. If DFT had it lower than that form, the barrier would be higher by the difference. The search tries no hop longer than 5.4 Å, and the 0.59 eV hop is nearly that long, so it may have missed a lower path.", "The barrier isn't corrected for the strain between the defect and its periodic copies, which is often worth 0.1 eV. The potential's correction, from a cell of 312 atoms (15.9 Å), wasn't applied, since the potential misses r²SCAN's energy for a form or saddle here by over 0.2 eV. By a sum over point charges, the charge's interaction with its copies makes the barrier too high by about 0.7 eV divided by the static permittivity, which wasn't calculated.", "On the potential's vacancy and saddle, r²SCAN found forces of 0.20 eV/Å (rms). Relaxing them in r²SCAN moved atoms by up to 0.16 Å. That took 1 step for the vacancy and 2 steps for the saddle.", "Of 5 candidate hops, the potential has a finished band for each. With no correction for the cell's size, it has the limiting hop's top at 0.27 eV. The lowest hops that this calculation left to the potential are one of 5.16 Å along a, with its top at 0.97 eV; one of 5.25 Å, at 1.08 eV.", "No barrier is given for all three directions, since Ag's sites don't join up in all three directions by hops of up to 5.4 Å, the longest that the search follows in so small a supercell.", "In the supercell the potential has 0.27 eV for the saddle that limits its own easiest path, and on the same structures, with no atom moved, a second potential, PET-OMat, has 0.45 eV."]}, "run_times": {"this_property": ["The learned potential PET-MAD, relaxations and nudged elastic bands for a vacancy's hops, then single points of the smaller cell in PET-OMat (51 atoms, at least 5 paths, minima and saddles relaxed again with 311 atoms): 17 min on 16 vCPUs (AMD EPYC).", "The learned potential PET-MAD, finite-difference Hessian to precondition DFT's steps, 4 runs (51 atoms): 29 to 31 s each on 4 vCPUs (Intel Xeon), summing to 2.0 min.", "r²SCAN single point, 12 runs (51 atoms, 1 k-point, charged cell): 6 to 17 s each on 4 vCPUs, summing to 2.3 min.", "Together these used 4.8 vCPU-hours."]}}